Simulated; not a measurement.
{"formula": "Y5Al2Sn", "space_group": "I4/mcm", "property": "magnetic moments under pressure", "method": {"name": "r²SCAN, from cells of slightly less and more volume with the shape and atoms relaxed, at 0 K", "program": "dft", "known_error": "In our tests of r²SCAN on three strongly magnetic metals, the net moment's fall with pressure was within 12% of the measured one in two of them, but three times too small in YFe₂, and in 29 crystals whose d ln m/d ln V was 1 or more, another meta-GGA found no magnetic order in half, and typically differed by a factor of two in the rest."}, "notes": ["The values leave out spin–orbit coupling."], "caution": "The crystal's structure or ground state is in some doubt; see the notes after the results.", "values": {"log_moment_slope_with_log_volume": 1.31, "hydrostatic_bulk_modulus_GPa": 56.7}, "structure": {"cell": {"a": 7.979, "c": 13.802}, "sites": [["Y", "4c", 0, 0, 0], ["Y", "16l", 0.1653, 0.6653, 0.1456], ["Al", "8h", 0.3755, 0.8755, 0], ["Sn", "4a", 0, 0, 0.25]], "relaxed_in": "r²SCAN", "starting_structure": "a calculated one from the Alexandria database"}, "ground_state": {"method": "r²SCAN", "program": "dft", "energy_above_hull_meV_per_atom": 0, "magnetic_order": "ferromagnetic", "kind_of_order_is_decided_in_this_method": false}, "notes_on_the_results": {"notes": ["With 2% less and more volume (steps of 0.02 in ln V), and the shape and atoms relaxed, in the same magnetic order, the pressure changes by +1.17 and −1.10 GPa, which is a bulk modulus of 56.7 GPa. Each 1% of volume changes a by 0.18% and c by 0.65%.", "The integral of the spin density's size, which is 0.10 μB per atom, changes by −2.34% when squeezed and by +2.92% when stretched, so d ln m/d ln V is 1.31. The net moment changes by −0.017 and +0.020 μB per formula unit.", "The remaining notes are on the crystal's structure and ground state.", "The magnetic order is undecided, since the lowest states are too close to rank with confidence. DFT often gives a metal weak moments that the real one lacks, so this one's may not be real."]}, "run_times": {"this_property": ["r²SCAN relaxation in a fixed cell, 7 runs (16 atoms, 200 k-points, spin-polarised): from 56 s (1 step) to 2.4 min (4 steps) on 16 vCPUs, summing to 11 min."]}}